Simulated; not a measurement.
{"formula": "MoF5", "space_group": "Pbcm", "property": "Bader charges", "method": {"name": "r²SCAN+U+rVV10 (U = 2.7 eV on Mo), with Bader's analysis of the density", "program": "our DFT code", "known_error": "In our tests on over 100 crystals, our DFT code's and VASP's mean charges of an element differed by 0.01 e in the median, and by about 0.3 e at most, in perchlorates, where our DFT code's match a calculation with all the electrons."}, "notes": ["Sites are numbered by element in the order of the structure's list, and are given only where an element's atoms differ by 0.05 e or more.", "A Bader charge is not an oxidation state: in a salt it's usually smaller, and in an alloy it also counts how the atoms share the space.", "Our own script averages the atoms' charges, and gives any maximum of the density on a bond between two like atoms of a non-metal or metalloid to those atoms.", "The remaining notes are on the crystal's structure and ground state.", "r²SCAN+U+rVV10 can choose the wrong magnetic order, or give one to a crystal that really has none.", "A U can give moments to a compound with one d electron that really has none, as it does the metal SrVO₃, and VO₂, whose ions really pair."], "caution": "The crystal's structure or ground state is in some doubt; see the notes after the results.", "values": {"mean_charges_e": {"Mo": 2.98, "F": -0.6}, "charges_of_unlike_sites_e": {"F1": -0.71, "F2": -0.57, "F3": -0.55, "F4": -0.57}, "mean_basin_volumes_Å3": {"Mo": 9.2, "F": 14.9}}, "structure": {"cell": {"a": 7.585, "b": 7.787, "c": 5.902}, "sites": [["Mo", "4d", 0.2402, 0.0869, 0.25], ["F", "4c", 0.1498, 0.25, 0], ["F", "4d", 0.0106, 0.02, 0.25], ["F", "4d", 0.4243, 0.235, 0.25], ["F", "8e", 0.3168, 0.5568, 0.5233]], "relaxed_in": "r²SCAN+U+rVV10 (U = 2.7 eV on Mo)", "starting_structure": "a guess, made by putting other elements into another crystal's structure, and relaxing or resizing it with learned potentials"}, "ground_state": {"method": "r²SCAN+U+rVV10", "program": "our DFT code", "energy_above_hull_meV_per_atom": 9, "magnetic_order": "antiferromagnetic"}, "notes_on_the_results": {"notes": ["The basins leave out 4% of the cell, where the density is under 0.001 electrons per bohr³.", "The remaining notes are on the crystal's structure and ground state.", "The crystal lies 9 meV per atom above another structure of this formula, one from the Materials Project in space group C2/m.", "The gap in r²SCAN+U+rVV10 may be too narrow, but a U on Mo or W can also open a gap in a crystal that is really a metal."]}, "run_times": {"this_property": ["Our DFT code, r²SCAN+U+rVV10 single point with Bader charges (24 atoms, 120 k-points, spin-polarised): 57 s on 16 vCPUs (AMD EPYC)."]}}